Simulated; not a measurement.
{"formula": "NaSCN·2H2O", "space_group": "C2/c", "property": "Bader charges", "method": {"name": "r²SCAN+rVV10, with Bader's analysis of the density", "program": "our DFT code", "known_error": "In our tests on over 100 crystals, our DFT code's and VASP's mean charges of an element differed by 0.01 e in the median, and by about 0.3 e at most, in perchlorates, where our DFT code's match a calculation with all the electrons."}, "notes": ["A Bader charge is not an oxidation state: in a salt it's usually smaller, and in an alloy it also counts how the atoms share the space.", "Our own script averages the atoms' charges, and gives any maximum of the density on a bond between two like atoms of a non-metal or metalloid to those atoms.", "The remaining notes are on the crystal's structure and ground state.", "The gap in r²SCAN+rVV10 is typically 20 to 30% too narrow, by our tests."], "values": {"mean_charges_e": {"Na": 0.89, "C": 0.55, "O": -1.24, "N": -1.45, "H": 0.6, "S": 0.1}, "mean_basin_volumes_Å3": {"Na": 8.6, "C": 11.6, "O": 20.0, "N": 21.4, "H": 2.3, "S": 27.6}}, "structure": {"cell": {"a": 11.972, "b": 13.67, "c": 6.222, "beta": 110.73}, "sites": [["Na", "4e", 0, 0.0661, 0.25], ["Na", "4e", 0, 0.8033, 0.25], ["C", "8f", 0.2252, 0.0727, 0.7051], ["O", "8f", 0.1154, 0.1875, 0.1507], ["O", "8f", 0.1361, 0.3303, 0.7426], ["N", "8f", 0.1224, 0.0657, 0.6701], ["H", "8f", 0.1164, 0.255, 0.2019], ["H", "8f", 0.1238, 0.3776, 0.8492], ["H", "8f", 0.1243, 0.3676, 0.6026], ["H", "8f", 0.1996, 0.1756, 0.1743], ["S", "8f", 0.1312, 0.4204, 0.2418]], "relaxed_in": "r²SCAN+rVV10", "starting_structure": "a measured one from the Crystallography Open Database"}, "ground_state": {"method": "r²SCAN+rVV10", "program": "our DFT code", "energy_above_hull_meV_per_atom": 89, "magnetic_order": "none"}, "run_times": {"this_property": ["Our DFT code, r²SCAN+rVV10 single point with Bader charges (40 atoms, 90 k-points): 19 s on 16 vCPUs (AMD EPYC)."]}}